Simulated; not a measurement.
{"formula": "C9H10N2O4S", "space_group": "P2_1", "property": "Bader charges", "method": {"name": "r²SCAN+rVV10, with Bader's analysis of the density", "program": "our DFT code", "known_error": "In our tests on over 100 crystals, our DFT code's and VASP's mean charges of an element differed by 0.01 e in the median, and by about 0.3 e at most, in perchlorates, where our DFT code's match a calculation with all the electrons."}, "notes": ["Sites are numbered by element in the order of the structure's list, and are given only where an element's atoms differ by 0.05 e or more.", "A Bader charge is not an oxidation state: in a salt it's usually smaller, and in an alloy it also counts how the atoms share the space.", "Our own script averages the atoms' charges, and gives any maximum of the density on a bond between two like atoms of a non-metal or metalloid to those atoms.", "The remaining notes are on the crystal's structure and ground state.", "In a crystal of molecules, the gap in r²SCAN+rVV10 was typically 35 to 45% narrower than by G₀W₀ in our tests."], "values": {"mean_charges_e": {"C": 0.51, "H": 0.25, "O": -1.17, "N": -1.32, "S": 0.27}, "charges_of_unlike_sites_e": {"C1": 1.57, "C2": 0.47, "C3": 0.0, "C4": 0.98, "C5": -0.23, "C6": -0.01, "C7": 0.5, "C8": -0.27, "C9": 1.56, "H1": 0.1, "H2": 0.12, "H3": 0.08, "H4": 0.49, "H5": 0.09, "H6": 0.48, "H7": 0.08, "H8": 0.11, "H9": 0.46, "H10": 0.51, "O1": -1.26, "O2": -1.07, "O3": -1.1, "O4": -1.27}, "mean_basin_volumes_Å3": {"C": 8.5, "H": 4.8, "O": 15.2, "N": 16.8, "S": 23.9}}, "structure": {"cell": {"a": 8.744, "b": 4.709, "c": 11.812, "beta": 91.22}, "sites": [["C", "2a", 0.037, -0.0046, 0.3766], ["C", "2a", 0.1049, 0.6678, 0.6579], ["C", "2a", 0.1627, 0.4903, 0.0475], ["C", "2a", 0.1743, 0.5, 0.8315], ["C", "2a", 0.2214, 0.5832, 0.9475], ["C", "2a", 0.2296, 0.6291, 0.1428], ["C", "2a", 0.2578, 0.5046, 0.6487], ["C", "2a", 0.3381, 0.8236, 0.1133], ["C", "2a", 0.3721, 0.693, 0.5902], ["H", "2a", 0.0749, 0.3291, 0.0523], ["H", "2a", 0.1046, 0.8697, 0.6133], ["H", "2a", 0.1007, 0.3107, 0.8321], ["H", "2a", 0.158, 0.3654, 0.3943], ["H", "2a", 0.197, 0.5894, 0.2291], ["H", "2a", 0.2619, 0.0467, 0.4134], ["H", "2a", 0.2424, 0.3087, 0.6002], ["H", "2a", 0.4088, 0.955, 0.1678], ["H", "2a", 0.4592, 0.8356, 0.7406], ["H", "2a", 0.4643, 0.4894, 0.3822], ["O", "2a", 0.0337, 0.7339, 0.3825], ["O", "2a", 0.0979, 0.7301, 0.7759], ["O", "2a", 0.3038, 0.4472, 0.7625], ["O", "2a", 0.3674, 0.7108, 0.4852], ["N", "2a", 0.1636, 0.1501, 0.3923], ["N", "2a", 0.4669, 0.8443, 0.6556], ["S", "2a", 0.3581, 0.8415, 0.9697]], "relaxed_in": "r²SCAN+rVV10", "starting_structure": "a measured one from the Crystallography Open Database"}, "ground_state": {"method": "r²SCAN+rVV10", "program": "our DFT code", "energy_above_hull_meV_per_atom": 226, "magnetic_order": "none"}, "notes_on_the_results": {"notes": ["The remaining notes are on the crystal's structure and ground state.", "Its volume ends 6% smaller than in the measured structure from which it began. The calculation leaves out thermal and zero-point expansion."]}, "run_times": {"this_property": ["Our DFT code, r²SCAN+rVV10 single point with Bader charges (52 atoms, 96 k-points): 27 s on 16 vCPUs (AMD EPYC)."]}}